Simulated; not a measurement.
{"formula": "Sr2PdZn3", "space_group": "Pmm2", "property": "plasma frequency and Fermi velocity", "method": {"name": "r²SCAN", "program": "The DFT code and BoltzTraP2 26.3.1", "known_error": "In our tests on 28 metals, its plasma frequencies missed the measured ones by 13% in the median and were mostly too high, most of all in the magnets Fe and FeSn, at 1.7 and 2.6 times the measured."}, "notes": ["BoltzTraP2 interpolated the bands from 1573 irreducible k-points. The sums over the Fermi surface are at 300 K, without spin–orbit coupling. The plasma frequency is Drude's, unscreened. All electrons are taken to have one mean free path λ, which isn't calculated. Correlations that make electrons heavier are left out."], "structure": {"cell": {"a": 4.371, "b": 4.418, "c": 7.654}, "sites": [["Sr", "1a", 0, 0, 0], ["Sr", "1b", 0, 0.5, 0.4797], ["Pd", "1c", 0.5, 0, 0.3213], ["Zn", "1c", 0.5, 0, 0.6533], ["Zn", "1d", 0.5, 0.5, 0.1565], ["Zn", "1d", 0.5, 0.5, 0.8206]], "relaxed_in": "r²SCAN", "starting_structure": "a calculated one from the Alexandria database"}, "values": {"plasma_frequency_eV": 5.17, "rms_fermi_velocity_1e5_m_per_s": 6.79, "resistivity_times_mean_free_path_1e-16_ohm_m2": 13.7, "lowest_plasma_frequency_eV": 4.45, "highest_plasma_frequency_eV": 5.7, "resistivity_times_mean_free_path_along_best_axis_1e-16_ohm_m2": 11.3, "resistivity_times_mean_free_path_along_worst_axis_1e-16_ohm_m2": 18.3}, "ground_state": {"method": "r²SCAN", "program": "dft", "energy_above_hull_meV_per_atom": 10, "magnetic_order": "none"}, "notes_on_the_results": {"notes": ["The plasma frequency is 5.70 eV along b, 5.26 along c and 4.45 along a, with a root mean square of 5.17. On their own k-mesh, these sums have 0.55 states per eV and atom at the Fermi level.", "The resistivity times λ is 11.3 × 10⁻¹⁶ Ω m² along b, 13.2 along c and 18.3 along a, with a harmonic mean of 13.7."]}, "run_times": {"this_property": ["r²SCAN single point with band energies (6 atoms, 294 k-points, bands at 100 k-points): 30 s on 4 vCPUs (AMD EPYC).", "r²SCAN single point with band energies, 6 runs (6 atoms, 294 k-points): from 10 s (bands at 252 k-points) to 29 s (bands at 1,573 k-points) on 16 vCPUs (AMD EPYC), summing to 95 s.", "BoltzTraP2, band interpolation and Boltzmann transport, 4 runs (6 atoms, 6 bands): from 16 s (600 irreducible k-points) to 25 s (1,573 irreducible k-points) on 4 vCPUs (AMD EPYC), summing to 76 s.", "Together these used 32 vCPU-minutes."]}}